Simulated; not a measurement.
{"series": "On surfaces of ZrF₄, BBr₃ hands one Br to a metal atom, and leaves with one of the surface's halogen atoms", "what_changes": "the face or the site", "about": "These values are gathered from the members' own records, and the series may have further members that aren't given here. A pair of members is compared in the methods that have both. The methods disagree on it if two put it in opposite orders, each by more than any stated margin, and it's otherwise too close to tell if one is within that margin. Signs are counted likewise. A percentage is null where the mean size is within the margin. Agreement between methods doesn't show that they're right.", "quantities": [{"quantity": "the saddle's energy from the gas, in eV", "methods_and_checks": ["A model of a step in thermal atomic layer etching. Materials and reagents are varied systematically, so this pair needn't be a known or workable etch. A star marks what is bound to the surface. Each gas is the one written molecule, though some would condense or form dimers, as those of Al and Ga do strongly. Plane-wave PAW DFT on slabs in the DFT code, with no zero-point terms. A learned potential proposed the structures, r²SCAN+rVV10 converged them, and any other method is a single point on those. This sort missed our check against the temperatures at which chlorosilanes begin to exchange Cl for F on fluoride powders, which tests only an order. Over 14 cases, the path's highest point over the free reagent in r²SCAN+rVV10 put 16 of 22 like pairs (73%) in the measured order, where the mark was 75% and chance gives 50%. No other reagent or sort of surface was tested. Si(CH₃)₄, which doesn't react, lay above SiCl₄ on 5 of the 5 fluorides that have both values, where the mark was 5 of 6. No single step's measured barrier was found. RPBE has no dispersion term, so can put a state that dispersion binds, as it does a large adsorbed molecule, far too high. The methods' agreement is therefore also counted without it. A search with twice the effort and another seed led DFT to a highest saddle or a product over 0.1 eV lower in 8 of 28 repeated cases (by up to 1.19 eV), and to another sort of outcome in 3. On bare oxides alone, it found a lower one in 4 of 7. "]}, {"quantity": "the adsorption energy, in eV", "methods_and_checks": ["A model of a step in thermal atomic layer etching. Materials and reagents are varied systematically, so this pair needn't be a known or workable etch. A star marks what is bound to the surface. Each gas is the one written molecule, though some would condense or form dimers, as those of Al and Ga do strongly. Plane-wave PAW DFT on slabs in the DFT code, with no zero-point terms. A learned potential proposed the structures, r²SCAN+rVV10 converged them, and any other method is a single point on those. This sort missed our check against the temperatures at which chlorosilanes begin to exchange Cl for F on fluoride powders, which tests only an order. Over 14 cases, the path's highest point over the free reagent in r²SCAN+rVV10 put 16 of 22 like pairs (73%) in the measured order, where the mark was 75% and chance gives 50%. No other reagent or sort of surface was tested. Si(CH₃)₄, which doesn't react, lay above SiCl₄ on 5 of the 5 fluorides that have both values, where the mark was 5 of 6. No single step's measured barrier was found. RPBE has no dispersion term, so can put a state that dispersion binds, as it does a large adsorbed molecule, far too high. The methods' agreement is therefore also counted without it. A search with twice the effort and another seed led DFT to a highest saddle or a product over 0.1 eV lower in 8 of 28 repeated cases (by up to 1.19 eV), and to another sort of outcome in 3. On bare oxides alone, it found a lower one in 4 of 7. "], "members": [{"member": "β-ZrF₄(-111)", "note": "F* + BBr₃ → Br* + BFBr₂.", "r²SCAN+rVV10": -0.56, "HSE06-D3(BJ)": -0.63, "rev-vdW-DF2": -0.4, "RPBE": 0.43, "ωB97M-V": -0.58}, {"member": "β-ZrF₄(100)", "note": "F* + BBr₃ → Br* + BFBr₂. The gas is bound as an adduct, by its B to the surface's F. Its own record lists a doubt.", "r²SCAN+rVV10": -0.7, "HSE06-D3(BJ)": -0.66, "rev-vdW-DF2": -0.33, "RPBE": 0.9, "ωB97M-V": -0.69}], "agreement": {"margin": 0.03, "all methods but RPBE": {"on_each_member's_sign": {"agree": 2, "disagree": 0}, "on_each_pair's_order": {"agree": 0, "disagree": 1}}, "all methods": {"on_each_member's_sign": {"agree": 0, "disagree": 2}, "on_each_pair's_order": {"agree": 0, "disagree": 1}}, "HSE06-D3(BJ) against r²SCAN+rVV10": {"on_each_member's_sign": {"agree": 2, "disagree": 0}, "on_each_pair's_order": {"agree": 0, "disagree": 0, "too_close_to_tell": 1}, "mean_difference": -0.015, "mean_absolute_difference_as_percent_of_the_mean_size": 8.7, "mean_absolute_difference_in_changes_between_members_as_percent_of_their_mean_size": 78.6}, "rev-vdW-DF2 against r²SCAN+rVV10": {"on_each_member's_sign": {"agree": 2, "disagree": 0}, "on_each_pair's_order": {"agree": 0, "disagree": 1}, "mean_difference": 0.265, "mean_absolute_difference_as_percent_of_the_mean_size": 42.1, "mean_absolute_difference_in_changes_between_members_as_percent_of_their_mean_size": 150.0}, "ωB97M-V against r²SCAN+rVV10": {"on_each_member's_sign": {"agree": 2, "disagree": 0}, "on_each_pair's_order": {"agree": 1, "disagree": 0}, "mean_difference": -0.005, "mean_absolute_difference_as_percent_of_the_mean_size": 2.4, "mean_absolute_difference_in_changes_between_members_as_percent_of_their_mean_size": 21.4}, "RPBE against r²SCAN+rVV10": {"on_each_member's_sign": {"agree": 0, "disagree": 2}, "on_each_pair's_order": {"agree": 0, "disagree": 1}, "mean_difference": 1.29, "mean_absolute_difference_as_percent_of_the_mean_size": 205.6, "mean_absolute_difference_in_changes_between_members_as_percent_of_their_mean_size": 435.7}}}, {"quantity": "the reaction energy, in eV", "methods_and_checks": ["A model of a step in thermal atomic layer etching. Materials and reagents are varied systematically, so this pair needn't be a known or workable etch. A star marks what is bound to the surface. Each gas is the one written molecule, though some would condense or form dimers, as those of Al and Ga do strongly. Plane-wave PAW DFT on slabs in the DFT code, with no zero-point terms. A learned potential proposed the structures, r²SCAN+rVV10 converged them, and any other method is a single point on those. This sort missed our check against the temperatures at which chlorosilanes begin to exchange Cl for F on fluoride powders, which tests only an order. Over 14 cases, the path's highest point over the free reagent in r²SCAN+rVV10 put 16 of 22 like pairs (73%) in the measured order, where the mark was 75% and chance gives 50%. No other reagent or sort of surface was tested. Si(CH₃)₄, which doesn't react, lay above SiCl₄ on 5 of the 5 fluorides that have both values, where the mark was 5 of 6. No single step's measured barrier was found. RPBE has no dispersion term, so can put a state that dispersion binds, as it does a large adsorbed molecule, far too high. The methods' agreement is therefore also counted without it. A search with twice the effort and another seed led DFT to a highest saddle or a product over 0.1 eV lower in 8 of 28 repeated cases (by up to 1.19 eV), and to another sort of outcome in 3. On bare oxides alone, it found a lower one in 4 of 7. "], "members": [{"member": "β-ZrF₄(-111)", "note": "F* + BBr₃ → Br* + BFBr₂.", "r²SCAN+rVV10": -0.43, "HSE06-D3(BJ)": -0.44, "rev-vdW-DF2": -0.34, "RPBE": -0.25, "ωB97M-V": -0.4}, {"member": "β-ZrF₄(100)", "note": "F* + BBr₃ → Br* + BFBr₂. Its own record lists a doubt.", "r²SCAN+rVV10": -0.45, "HSE06-D3(BJ)": -0.47, "rev-vdW-DF2": -0.36, "RPBE": -0.2, "ωB97M-V": -0.43}], "agreement": {"margin": 0.03, "all methods but RPBE": {"on_each_member's_sign": {"agree": 2, "disagree": 0}, "on_each_pair's_order": {"agree": 0, "disagree": 0, "too_close_to_tell": 1}}, "all methods": {"on_each_member's_sign": {"agree": 2, "disagree": 0}, "on_each_pair's_order": {"agree": 0, "disagree": 0, "too_close_to_tell": 1}}, "HSE06-D3(BJ) against r²SCAN+rVV10": {"on_each_member's_sign": {"agree": 2, "disagree": 0}, "on_each_pair's_order": {"agree": 0, "disagree": 0, "too_close_to_tell": 1}, "mean_difference": -0.015, "mean_absolute_difference_as_percent_of_the_mean_size": 3.4, "mean_absolute_difference_in_changes_between_members_as_percent_of_their_mean_size": null}, "rev-vdW-DF2 against r²SCAN+rVV10": {"on_each_member's_sign": {"agree": 2, "disagree": 0}, "on_each_pair's_order": {"agree": 0, "disagree": 0, "too_close_to_tell": 1}, "mean_difference": 0.09, "mean_absolute_difference_as_percent_of_the_mean_size": 20.5, "mean_absolute_difference_in_changes_between_members_as_percent_of_their_mean_size": null}, "ωB97M-V against r²SCAN+rVV10": {"on_each_member's_sign": {"agree": 2, "disagree": 0}, "on_each_pair's_order": {"agree": 0, "disagree": 0, "too_close_to_tell": 1}, "mean_difference": 0.025, "mean_absolute_difference_as_percent_of_the_mean_size": 5.7, "mean_absolute_difference_in_changes_between_members_as_percent_of_their_mean_size": null}, "RPBE against r²SCAN+rVV10": {"on_each_member's_sign": {"agree": 2, "disagree": 0}, "on_each_pair's_order": {"agree": 0, "disagree": 0, "too_close_to_tell": 1}, "mean_difference": 0.215, "mean_absolute_difference_as_percent_of_the_mean_size": 48.9, "mean_absolute_difference_in_changes_between_members_as_percent_of_their_mean_size": null}}}]}